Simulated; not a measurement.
{"formula": "Y4Al4O11", "space_group": "Pm", "property": "orbital make-up of the electronic states", "method": {"name": "r²SCAN, with Löwdin's projections of the states", "program": "our DFT code", "known_error": "In our tests on 61 crystals, our DFT code and VASP agreed within 0.05 eV on a centre and 1 point on a share nine times in ten, but another choice of orbitals often changes a share by 10 to 60% of itself, and typically moves a centre by 0.1 eV, or by 0.3 for an early metal's d and 0.7 for a metal's p."}, "notes": ["Our DFT code projects the states on free atoms' orbitals, made orthogonal by Löwdin's method, and our own script averages over energy, so counts and shares are approximate.", "A shell's centre is the mean energy of the middle 80% of its filled states, over all its element's atoms, and its marks are the means around their 10% and 90% points. Its count includes its share of the bonds, so a formally empty shell has one too.", "What a shell has below the lowest energy that is counted, as in the 2s bands of N, O and F, is left out, so its count can be short.", "Energies are from the valence-band top, and states are counted down to −12 eV. A shell may have gaps between its marks, so its centre is a mean and needn't be a level. Weight in a distant band can pull a mark far out, and the centre too.", "The shares of the highest filled and the lowest empty state are means over any states that are degenerate with them. Those within 0.3 eV can differ, since a flatter band nearby can outweigh that state.", "The rest of the states lies in shells that aren't named, such as most elements' outer s, or in no orbital, as between the atoms. Most metals' empty p shells aren't projected on, so their neighbours' counts and shares take in part of that weight.", "The d shell of Y is wide enough to take in part of the neighbours' states, so its weight in the filled states can be too high.", "The remaining notes are on the crystal's structure and ground state.", "The gap in r²SCAN is typically 20 to 30% too narrow, by our tests."], "values": {"filled_shells": {"Y 4d": {"electrons_per_atom": 1.3, "centre_eV": -5.55, "lower_mark_eV": -8.1, "upper_mark_eV": -1.6}, "Al 3p": {"electrons_per_atom": 0.8, "centre_eV": -6.21, "lower_mark_eV": -8.4, "upper_mark_eV": -0.7}, "O 2p": {"electrons_per_atom": 5.1, "centre_eV": -5.54, "lower_mark_eV": -8.0, "upper_mark_eV": -3.9}}, "shares_within_0.3_eV_of_the_valence_band_top_percent": {"Al 3p": 34, "Y 4d": 26, "O 2p": 18, "the rest": 22}, "shares_within_0.3_eV_of_the_conduction_band_bottom_percent": {"Y 4d": 82, "O 2p": 7, "Al 3p": 2, "the rest": 9}, "shares_of_the_highest_filled_state_percent": {"Al 3p": 42, "Y 4d": 21, "O 2p": 18, "the rest": 19}, "shares_of_the_lowest_empty_state_percent": {"Y 4d": 83, "O 2p": 7, "Al 3p": 2, "the rest": 7}}, "structure": {"cell": {"a": 5.176, "b": 7.346, "c": 5.321, "beta": 90.16}, "sites": [["Y", "1a", 0, 0, 0], ["Y", "1a", 0.4789, 0, 0.5011], ["Y", "1b", 0.4996, 0.5, 0.6038], ["Y", "1b", 0.9801, 0.5, 0.1088], ["Al", "2c", 0.4905, 0.2509, 0.0527], ["Al", "2c", 0.9896, 0.2525, 0.554], ["O", "1a", 0.571, 0, 0.075], ["O", "1a", 0.9085, 0, 0.5735], ["O", "1b", 0.4084, 0.5, 0.0314], ["O", "2c", 0.1967, 0.2087, 0.2599], ["O", "2c", 0.2845, 0.208, 0.7585], ["O", "2c", 0.6969, 0.2939, 0.3463], ["O", "2c", 0.7841, 0.2918, 0.8473]], "relaxed_in": "r²SCAN", "starting_structure": "a calculated one from the Open Quantum Materials Database"}, "ground_state": {"method": "r²SCAN", "program": "our DFT code", "energy_above_hull_meV_per_atom": 81, "magnetic_order": "none"}, "run_times": {"this_property": ["Our DFT code, r²SCAN single point with density of states (19 atoms, 100 k-points, 968-point k-mesh for the density of states): 59 s on 16 vCPUs (AMD EPYC)."]}}